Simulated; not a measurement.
{"formula": "TiO2", "space_group": "P4_2/mnm", "property": "relaxed structure and ground state", "method": {"name": "r²SCAN+D3", "program": "dft", "in_general": "The crystal is relaxed with density functional theory in a plane-wave PAW code, using r²SCAN+D3, with spin. That is r²SCAN, a meta-GGA functional, with the D3(BJ) correction for dispersion forces. DFT starts from a learned potential's guess (PET-MAD or PET-OMat) where that lies near the starting structure, and from the starting structure too where the guess goes far. A few collinear magnetic orders are tried wherever a moment survives, and the relaxation keeps the starting symmetry unless such an order lowers it. All this is at 0 K, for perfectly ordered crystals, without zero-point energy, spin–orbit coupling or a Hubbard U. D3 adds an attraction between pairs of atoms, whose strength goes by their elements and their numbers of neighbours. It is used with Becke–Johnson damping and without its three-body term. D4 has one, but its pair terms differ too, since they depend on charges and have other fitted numbers. In the binding between layers, chains or molecules, that difference outweighed the triples in about half of 38 crystals that we compared. For some elements the pairs' strength can change abruptly with the number of neighbours, which put steps of up to 75 meV per atom in the energies of their measured crystals as we scaled the cells. Such steps turned up with Cr, Mn, Fe, Co, Ni, Ge, Mo, Tc, Ru, Pd, In, Sn, W, Re, Tl and Pb, though seldom with some of them."}, "structure": {"cell": {"a": 4.582, "c": 2.949}, "sites": [["Ti", "2a", 0, 0, 0], ["O", "4f", 0.3043, 0.3043, 0]], "relaxed_in": "r²SCAN+D3", "starting_structure": "a measured one from the Crystallography Open Database", "before_relaxation": {"space_group": "P4_2/mnm", "cell": {"a": 4.592, "c": 2.957}, "sites": [["Ti", "2a", 0, 0, 0], ["O", "4f", 0.305, 0.305, 0]]}}, "values": {"volume_Å3_per_atom": 10.32, "density_g_per_cm3": 4.28, "formation_energy_eV_per_atom": -3.331, "band_gap_eV": 2.23, "least_direct_gap_eV": 2.23, "magnetic_order": "none"}, "measured": ["Measured at 300 K: a = 4.592 Å and c = 2.957 Å (Swope et al., American Mineralogist 80, 448, 1995; COD 9001681). The relaxed volume is 0.7% smaller. In the measured cell, the relaxed fractional coordinates put every atom within 0.01 Å of its measured place."], "notes_on_the_results": {"notes": ["Relaxed TiO₂: space group P4_2/mnm, 6 atoms in the primitive cell, 10.32 Å³ per atom, 4.28 g/cm³", "Neighbours: Ti has 6 O (4 at 1.94 and 2 at 1.97 Å) [TiO₆ octahedron, angles 81 to 99°]. O has 3 Ti (2 at 1.94 and 1 at 1.97 Å). The shortest Ti–Ti distance is 2.95 Å.", "Formation energy: −3.331 eV per atom, from ω-Ti (space group P6/mmm; r²SCAN+D3 puts this form 22 meV per atom lower than hcp Ti) and O₂ molecules.", "Magnetism: no moments survive from a start with parallel spins.", "Band gap (r²SCAN+D3): 2.23 eV, direct, at Γ."]}, "run_times": {"this_calculation": ["r²SCAN+D3 single point, 2 runs (6 atoms): 4 s (576 k-points) and 5 s (144 k-points, spin-polarised) on 4 vCPUs (Intel Xeon).", "r²SCAN+D3 relaxation (6 atoms, 144 k-points, 6 steps): 8 s on 4 vCPUs (Intel Xeon).", "r²SCAN+D3 single point with band energies, 2 runs (6 atoms, 144 k-points): 2 s (bands at 13 k-points) and 5 s (bands at 106 k-points) on 4 vCPUs.", "s-dftd3, D3 dispersion energies at several volumes (6 atoms): 1 s on 4 vCPUs (AMD EPYC).", "Together these used 1.7 vCPU-minutes."]}}